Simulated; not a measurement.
{"material": "amorphous SiO₂/largely crystalline HfO₂ with an oxide layer of 50% B and 50% Mg", "family": "dipole layers between amorphous silica and largely crystalline hafnia", "design": {"dopant": "Mg", "codopant": "B", "share": 50}, "added_cations_1e14_per_cm2": {"B": 3.63, "Mg": 3.63}, "method": "Learned potentials made this structure. NEP89 quenched the two films, and PET-MAD relaxed them, and then, with every mass set to 25 u, melted the middle of the stack at 5000 K, held it at 3200 K for 4.5 ps, cooled it to 1400 K in 9 ps and then to 100 K, and relaxed it. r²SCAN at 500 eV (PAW, Γ point, dipole correction) then relaxed it for up to 12 steps, towards 0.12 eV/Å. Atoms tagged 0 stayed where the potentials put them, and those tagged 2 moved as one body. The undoped stacks' and crystalline oxides' values were calculated beforehand in the DFT code, with the same PAW files. A threshold shift is the vacuum step of a blank, which is the same stack with a layer of HfO₂, less this stack's.", "check_against_measurements": "This method missed its check: for six elements, differences between mean shifts were 0.32 V off, where 0.25 was allowed and predicting no change gives 0.44. That supports a large change's direction, and not its size. The other quantities are unchecked.", "limits": "There is no silicon channel, gate metal or fixed charge, and the layer was put at the interface by hand. The potentials have no explicit long-range electrostatics. PET-MAD's energies favour large dipoles more than r²SCAN's do, so it probably exaggerates differences between layers. The slab's free faces can set its gap. The melt's height is fixed by an assumed volume for each oxide, which the added thickness mostly repeats.", "note": "This is one small glass. Its step scatters from glass to glass by 0.6 to 1.2 V, depending on the layer, so only the mean of many is a prediction. A state's shares are as the DFT code divides it among the atoms, and another division would give other shares.", "zero_of_the_shifts": "The blank only adds HfO₂ to HfO₂, which should shift nothing, yet its vacuum step lies 0.26 ± 0.05 V from that of the stack with no layer, for an unknown cause. So the zero of these shifts is unsure by about that much, and those from the blank were mostly more negative than the measured ones. This layer's mean shift is negative from the blank and positive from the stack with no layer, so the calculation doesn't show which way it moves a threshold.", "threshold_shift_of_all_cells_V": {"mean": -0.23, "standard_error": 0.079, "cells": 127, "mean_from_the_stack_with_no_layer": 0.039}, "r2SCAN": {"vacuum_step_hafnia_less_silica_eV": -0.747, "slab_gap_eV": 3.872, "highest_filled_state_shares": {"O": 0.96, "Si": 0.0, "Hf": 0.04, "Mg": 0.0, "B": 0.0}, "lowest_empty_state_shares": {"O": 0.44, "Si": 0.01, "Hf": 0.5, "Mg": 0.03, "B": 0.02}, "threshold_shift_V": -0.618, "largest_force_left_eV_per_angstrom": 0.11, "dopants": {"B": {"effective_coordination_number": 2.71, "oxygen_bond_angstrom": 1.349, "share_of_its_oxygens_on_Si": 0.18, "share_of_its_oxygens_on_Hf": 0.73}, "Mg": {"effective_coordination_number": 3.73, "oxygen_bond_angstrom": 2.028, "share_of_its_oxygens_on_Si": 0.47, "share_of_its_oxygens_on_Hf": 0.82}}, "Si_O_Si_bridges": 39, "oxygens_on_one_Si": 18, "O_O_bonds": 0}, "structure_from_the_learned_potentials": {"cell_angstrom": [10.5, 10.5, 29.0], "elements": "O O O O O Si Si O Si Si Si Si O O O O O O Si O O O Si O Si Si O Si Si O O O O O O Si O O O O Si O O O O Si Si Si O O O Si Si Si O O O O O O O Si O O O Si O O Si Si O O Hf O O O Hf Hf O O O O Hf O O Hf O O Hf O Hf O O O Hf O O O O O Hf Hf O O O O O O O Hf O O O O O O O Hf Hf Hf Hf O O O O O Hf O O Hf Hf O O Hf Hf O O Hf Hf O Hf Hf O O O O Mg O Mg B B Mg B O B O O O O O Mg O", "tags": "000111011101001011000011101100111010001100010100101011000010011110001111122112112121112111222211122221122222211211121122211122222212112112111221111111111111111111", "positions_angstrom": [[0.65, 7.372, 8.947], [7.923, 1.244, 9.176], [8.606, 9.774, 6.163], [1.286, 1.089, 14.496], [3.26, 10.2, 10.998], [7.909, 6.693, 10.347], [7.054, 9.508, 6.606], [6.79, 6.914, 11.492], [8.091, 2.804, 9.535], [8.632, 1.427, 18.88], [3.577, 5.791, 7.538], [2.572, 5.069, 15.29], [9.646, 9.429, 8.471], [1.666, 3.479, 5.611], [8.977, 7.913, 10.465], [0.365, 2.667, 7.709], [9.674, 3.808, 12.724], [2.305, 6.98, 11.119], [6.63, 6.561, 7.341], [2.725, 1.775, 7.233], [2.504, 6.864, 6.939], [7.392, 6.573, 8.786], [1.162, 10.408, 13.399], [1.256, 0.785, 12.007], [6.26, 2.744, 12.074], [6.426, 0.661, 8.913], [5.627, 0.225, 10.187], [9.89, 4.282, 11.144], [10.016, 9.482, 6.903], [9.395, 3.806, 5.838], [9.486, 2.944, 10.323], [8.751, 5.355, 10.736], [5.074, 9.16, 12.307], [0.58, 0.2, 6.72], [5.205, 1.463, 12.268], [1.262, 1.297, 7.722], [8.175, 3.65, 8.151], [7.003, 2.709, 5.912], [6.784, 3.058, 10.552], [3.362, 4.576, 11.363], [0.353, 3.848, 6.562], [1.536, 0.612, 9.151], [5.041, 6.431, 7.63], [2.377, 9.323, 13.688], [3.737, 4.37, 6.792], [4.136, 4.918, 12.718], [5.783, 1.675, 6.221], [3.136, 2.977, 6.227], [7.595, 2.497, 13.0], [4.432, 2.27, 5.494], [10.261, 9.605, 13.411], [7.929, 3.869, 6.565], [2.321, 5.533, 10.509], [1.688, 0.032, 10.638], [6.676, 9.743, 8.179], [6.801, 7.912, 6.436], [5.627, 1.62, 7.856], [6.175, 0.134, 5.779], [6.433, 5.974, 14.767], [0.434, 5.36, 7.179], [0.163, 8.031, 6.486], [10.231, 8.489, 9.655], [0.729, 9.244, 10.669], [5.506, 4.029, 12.711], [3.271, 4.344, 14.019], [0.928, 6.899, 7.392], [2.892, 5.455, 8.969], [7.207, 5.324, 6.454], [4.797, 0.048, 11.518], [9.169, 8.842, 14.347], [0.864, 4.765, 10.747], [5.225, 6.424, 18.053], [10.113, 9.73, 17.253], [1.571, 0.199, 21.493], [10.315, 8.304, 23.503], [1.627, 3.801, 18.929], [6.146, 7.634, 13.234], [3.318, 1.615, 21.976], [2.358, 6.674, 15.176], [1.624, 6.608, 17.878], [6.82, 0.246, 23.448], [5.031, 8.792, 14.961], [10.316, 6.864, 21.98], [1.02, 8.716, 16.204], [3.514, 8.54, 17.653], [0.162, 6.575, 16.363], [5.067, 7.978, 21.689], [3.436, 4.671, 16.581], [1.759, 8.141, 19.342], [6.005, 0.601, 15.224], [5.068, 9.452, 23.078], [8.579, 5.45, 21.494], [3.318, 0.246, 23.449], [8.564, 7.976, 21.692], [4.045, 10.494, 18.435], [5.794, 9.668, 18.886], [3.275, 6.683, 19.847], [6.814, 8.304, 23.506], [5.067, 2.73, 21.686], [6.819, 5.495, 23.448], [5.068, 4.201, 23.077], [1.398, 1.872, 18.719], [6.186, 3.844, 16.125], [10.32, 5.495, 23.453], [3.318, 5.497, 23.451], [3.318, 8.306, 23.504], [8.579, 0.198, 21.494], [1.57, 5.449, 21.494], [10.32, 0.244, 23.451], [4.984, 7.898, 19.397], [8.678, 10.315, 18.646], [8.568, 2.727, 21.691], [3.104, 1.367, 19.597], [9.375, 7.844, 17.627], [7.079, 4.965, 18.692], [1.567, 7.977, 21.693], [10.009, 1.862, 19.652], [2.948, 8.581, 15.67], [3.316, 6.866, 21.978], [6.815, 6.866, 21.98], [1.568, 9.451, 23.079], [4.379, 6.51, 12.975], [7.023, 7.461, 19.807], [1.142, 9.939, 18.627], [5.072, 0.203, 21.493], [10.32, 3.054, 23.5], [8.568, 9.45, 23.078], [6.816, 3.056, 23.502], [1.57, 2.727, 21.689], [1.57, 4.2, 23.078], [8.787, 6.376, 18.937], [3.32, 3.055, 23.503], [7.226, 1.813, 19.712], [6.39, 2.944, 18.21], [6.817, 1.617, 21.978], [10.398, 7.119, 19.893], [9.66, 7.38, 14.849], [8.571, 4.201, 23.078], [2.924, 5.126, 18.488], [5.034, 1.689, 17.71], [0.6, 2.459, 15.651], [10.319, 1.614, 21.977], [5.069, 5.451, 21.492], [3.418, 9.173, 19.973], [9.213, 2.481, 14.661], [8.082, 2.093, 17.445], [7.615, 9.42, 19.976], [7.76, 8.656, 13.614], [4.086, 2.045, 16.06], [5.75, 5.312, 18.598], [8.841, 2.96, 13.417], [7.852, 1.176, 15.516], [5.112, 10.124, 15.376], [10.438, 1.31, 17.121], [6.302, 4.926, 15.449], [2.259, 2.177, 16.834], [8.927, 9.954, 15.571], [1.01, 4.553, 15.514], [3.884, 0.003, 16.069], [4.873, 4.265, 18.869], [3.221, 8.139, 12.235], [9.553, 5.337, 17.472]]}, "structure_after_r2SCAN": {"cell_angstrom": [10.5, 10.5, 29.0], "elements": "O O O O O Si Si O Si Si Si Si O O O O O O Si O O O Si O Si Si O Si Si O O O O O O Si O O O O Si O O O O Si Si Si O O O Si Si Si O O O O O O O Si O O O Si O O Si Si O O Hf O O O Hf Hf O O O O Hf O O Hf O O Hf O Hf O O O Hf O O O O O Hf Hf O O O O O O O Hf O O O O O O O Hf Hf Hf Hf O O O O O Hf O O Hf Hf O O Hf Hf O O Hf Hf O Hf Hf O O O O Mg O Mg B B Mg B O B O O O O O Mg O", "tags": "000111011101001011000011101100111010001100010100101011000010011110001111122112112121112111222211122221122222211211121122211122222212112112111221111111111111111111", "positions_angstrom": [[0.65, 7.372, 8.947], [7.923, 1.244, 9.176], [8.606, 9.774, 6.163], [1.355, 1.442, 14.397], [3.255, 10.319, 10.996], [7.915, 6.758, 10.337], [7.054, 9.508, 6.606], [6.817, 7.061, 11.48], [8.097, 2.813, 9.532], [8.756, 1.919, 18.774], [3.577, 5.791, 7.538], [2.646, 5.445, 15.252], [9.646, 9.429, 8.471], [1.666, 3.479, 5.611], [9.006, 7.95, 10.463], [0.365, 2.667, 7.709], [9.724, 3.962, 12.686], [2.339, 7.07, 11.103], [6.63, 6.561, 7.341], [2.725, 1.775, 7.233], [2.504, 6.864, 6.939], [7.392, 6.573, 8.786], [1.196, 10.703, 13.37], [1.245, 0.975, 11.918], [6.282, 2.89, 12.056], [6.426, 0.661, 8.913], [5.626, 0.284, 10.194], [9.903, 4.368, 11.095], [10.016, 9.482, 6.903], [9.395, 3.806, 5.838], [9.489, 3.001, 10.317], [8.736, 5.411, 10.716], [5.06, 9.326, 12.305], [0.58, 0.2, 6.72], [5.201, 1.629, 12.231], [1.262, 1.297, 7.722], [8.175, 3.65, 8.151], [7.003, 2.709, 5.912], [6.789, 3.124, 10.52], [3.384, 4.7, 11.4], [0.353, 3.848, 6.562], [1.536, 0.612, 9.151], [5.041, 6.431, 7.63], [2.41, 9.618, 13.632], [3.737, 4.37, 6.792], [4.196, 5.1, 12.718], [5.783, 1.675, 6.221], [3.136, 2.977, 6.227], [7.63, 2.675, 12.967], [4.432, 2.27, 5.494], [10.278, 9.944, 13.405], [7.929, 3.869, 6.565], [2.339, 5.616, 10.508], [1.68, 0.099, 10.641], [6.676, 9.743, 8.179], [6.801, 7.912, 6.436], [5.627, 1.62, 7.856], [6.175, 0.134, 5.779], [6.6, 6.354, 14.707], [0.434, 5.36, 7.179], [0.163, 8.031, 6.486], [10.263, 8.517, 9.663], [0.744, 9.291, 10.688], [5.562, 4.199, 12.691], [3.351, 4.577, 14.054], [0.928, 6.899, 7.392], [2.892, 5.455, 8.969], [7.207, 5.324, 6.454], [4.776, 0.201, 11.516], [9.174, 9.186, 14.324], [0.878, 4.851, 10.702], [5.36, 6.894, 17.964], [10.205, 10.163, 17.182], [1.73, 0.756, 21.385], [10.475, 8.861, 23.395], [1.722, 4.28, 18.813], [6.21, 7.891, 13.189], [3.478, 2.173, 21.869], [2.483, 7.05, 15.061], [1.754, 7.08, 17.786], [6.979, 0.803, 23.34], [5.102, 9.141, 14.93], [10.476, 7.421, 21.872], [1.098, 9.131, 16.129], [3.617, 8.99, 17.603], [0.229, 6.987, 16.349], [5.226, 8.536, 21.582], [3.513, 5.126, 16.557], [1.908, 8.642, 19.25], [6.063, 0.964, 15.119], [5.227, 10.009, 22.97], [8.738, 6.007, 21.386], [3.477, 0.804, 23.342], [8.724, 8.533, 21.584], [4.141, 10.979, 18.35], [5.915, 10.176, 18.771], [3.421, 7.206, 19.752], [6.973, 8.862, 23.398], [5.227, 3.287, 21.578], [6.978, 6.052, 23.341], [5.227, 4.759, 22.969], [1.509, 2.356, 18.61], [6.308, 4.245, 16.067], [10.48, 6.052, 23.345], [3.477, 6.054, 23.343], [3.478, 8.863, 23.396], [8.738, 0.756, 21.386], [1.729, 6.006, 21.386], [10.479, 0.801, 23.343], [5.127, 8.4, 19.279], [8.804, 10.805, 18.576], [8.727, 3.284, 21.583], [3.226, 1.888, 19.475], [9.483, 8.287, 17.592], [7.188, 5.422, 18.628], [1.726, 8.534, 21.585], [10.126, 2.381, 19.536], [3.022, 8.946, 15.639], [3.476, 7.424, 21.871], [6.975, 7.423, 21.872], [1.727, 10.009, 22.971], [4.456, 6.687, 12.955], [7.168, 7.968, 19.705], [1.28, 10.426, 18.51], [5.232, 0.76, 21.385], [10.479, 3.612, 23.393], [8.728, 10.008, 22.971], [6.975, 3.613, 23.394], [1.73, 3.284, 21.582], [1.73, 4.758, 22.97], [8.909, 6.832, 18.94], [3.479, 3.612, 23.395], [7.358, 2.304, 19.631], [6.47, 3.403, 18.149], [6.976, 2.174, 21.87], [10.557, 7.631, 19.804], [9.687, 7.738, 14.836], [8.73, 4.758, 22.97], [3.032, 5.609, 18.446], [5.13, 2.16, 17.578], [0.682, 2.838, 15.537], [10.478, 2.171, 21.869], [5.228, 6.009, 21.384], [3.565, 9.693, 19.887], [9.235, 2.761, 14.651], [8.152, 2.546, 17.352], [7.722, 9.95, 19.896], [7.792, 8.971, 13.538], [4.164, 2.44, 15.926], [5.865, 5.777, 18.518], [8.866, 3.156, 13.388], [7.883, 1.515, 15.516], [5.168, 10.489, 15.287], [10.505, 1.752, 17.026], [6.453, 5.316, 15.398], [2.346, 2.588, 16.712], [8.94, 10.294, 15.545], [1.079, 4.949, 15.458], [3.937, 0.404, 15.95], [4.971, 4.743, 18.804], [3.215, 8.266, 12.236], [9.665, 5.767, 17.49]]}, "run_times": ["melt and quench of 2 cells with the learned potential PET-MAD, 64 runs (162 atoms): 2,674 to 4,575 s each on 4 vCPUs (AMD EPYC, Intel Xeon).", "r²SCAN relaxation, 128 runs (162 atoms): 99 to 1,332 s each on 16 vCPUs (AMD EPYC, Intel Xeon).", "HSE06 single point, 4 runs (162 atoms): 365 to 832 s each on 16 vCPUs (AMD EPYC, Intel Xeon)."]}